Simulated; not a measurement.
{"formula": "Mn2SnF8", "space_group": "C2/m", "property": "magnetocrystalline anisotropy and orbital moments", "method": {"name": "r²SCAN with spin–orbit coupling, in the projected form, by second variation", "program": "dft", "known_error": "On insulators with first-row d³ or high-spin d⁵ ions in our tests, it missed the measured anisotropy by up to 0.35 meV per magnetic atom. On eight of those in the DFT code, second variation missed by up to 0.13 meV, which was half of that crystal's measured value, and gave the wrong sign for one with a tiny anisotropy. r²SCAN has no unique form for spins that can tilt. On 60 random magnets with small cells, in the DFT code but with older PAW data and coarser k-meshes, the spin–orbit part in its multicollinear form, which we trust less, differed from the projected form's by a median of 21%, and had the other sign for 6. In the projected form, second variation came within 10% of self-consistent runs for 56 of the 58 of those that had both."}, "notes": ["These values belong to the calculated collinear order, which may well not be the real one, and another order would have others.", "In the calculated order, spins are parallel out to 3.31 Å, and opposed in all of the Mn–Mn pairs at 3.41 Å and in half at 4.15 Å. The real crystal's pattern can be another.", "The anisotropy is for 0 K, and includes the dipolar energy.", "An element's sites are numbered as they come in the structure.", "The remaining notes are on the crystal's structure and ground state.", "In our tests on five chlorides and bromides, the gap in r²SCAN with a U was up to 1.5 eV too narrow. We have tested no fluoride, whose gap may be several eV too narrow.", "r²SCAN+U can choose the wrong magnetic order, or give one to a crystal that really has none."], "caution": "Some of these results are doubtful; see the notes after them.", "structure": {"cell": {"a": 9.193, "b": 7.054, "c": 4.43, "beta": 104.09}, "sites": [["Mn", "4i", 0.3584, 0, 0.6703], ["Sn", "2a", 0, 0, 0], ["F", "4i", 0.1388, 0, 0.7296], ["F", "4i", 0.4075, 0, 0.2171], ["F", "8j", 0.1289, 0.1998, 0.2443]], "relaxed_in": "r²SCAN+U (U = 1.7 eV on Mn)", "starting_structure": "a calculated one from the Alexandria database"}, "values": {"anisotropy_constant_MJ_per_m3": 0.083, "anisotropy_energy_meV_per_magnetic_atom": 0.036, "easy_axis": "[1 0.55 −0.46]", "hard_axis": "[0.26 −0.14 1]", "direction_is_clear_of_the_known_error": false}, "ground_state": {"method": "r²SCAN+U", "program": "dft", "energy_above_hull_meV_per_atom": 44, "magnetic_order": "antiferromagnetic"}, "notes_on_the_results": {"notes": ["Spin–orbit coupling is added to the collinear state by second variation. In r²SCAN the spin moments within atomic spheres are Mn ±4.23, F2 ±0.05 μB. This calculation leaves out the U, so its moments and gap differ from the ground state's. Without spin–orbit coupling, and on a rough k-mesh, the gap is about 2.3 eV.", "The easiest direction comes out as [1 0.55 −0.46]. Spins along [−0.19 1 0.55] cost 0.0361 meV per magnetic atom more, and along [0.26 −0.14 1], the hardest, 0.1202. The barrier between the first two is K = 0.083 MJ/m³. K is less than semilocal functionals usually miss by in an insulator, so which direction is easier isn't settled. The order has less symmetry than the crystal, and this is for the domain whose spins are reversed by the shortest step along [1 −1 0] and kept by that along [110].", "In meV per magnetic atom, the energy along [−0.19 1 0.55] less that along [1 0.55 −0.46] is made of −0.0027 from spin–orbit coupling in second variation and +0.0388 from the dipolar fields between the atoms (without a sample's shape). Half the change in each element's spin–orbit energy is Mn +0.0008, Sn −0.0004, F −0.0027. That splits what two elements cause together equally between them, and would add up to the first part if second order were exact.", "Orbital moments projected on orthogonalised (Löwdin) atomic orbitals are all under 0.002 μB.", "The dipolar part is summed over the spin density of the run without spin–orbit coupling. It leaves out each atom's field on itself, taking an atom to be all the points that lie nearest to it. With touching spheres as the atoms, it would be +0.0331 meV per magnetic atom, in place of +0.0388.", "In its projected form, r²SCAN sees the spin density only along the direction that is being tested, so a tilt of the spins away from that direction has no exchange field.", "The finest k-mesh has 320 points, with a smearing of 0.05 eV. The directions are compared by their free energies at that smearing. The PAW data and the cutoff, of 627 eV, are the defaults of the DFT code."]}, "run_times": {"this_property": ["r²SCAN single point (22 atoms, 40 k-points, spin-polarised): 50 s on 4 vCPUs (Intel Xeon).", "NumPy and SciPy, dipolar sum over the spin density: 22 s on 4 vCPUs (Intel Xeon).", "r²SCAN single point with force-theorem magnetic anisotropy, continued from the converged state, 2 runs (22 atoms, 40 k-points, spin-polarised): 3.0 min and 12 min (320-point k-mesh for the non-self-consistent bands) on 4 vCPUs (Intel Xeon).", "Together these used 65 vCPU-minutes."]}}